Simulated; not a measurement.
{"series": "A film of wurtzite AlN (0001), 8 cation planes thick, at the polar bulk's lattice, between Ru(0001) electrodes", "what_changes": "the amount of N at the top face", "about": "These values are gathered from the members' own records, and the series may have further members that aren't given here. A pair of members is compared in the methods that have both. The methods disagree on it if two put it in opposite orders, each by more than any stated margin, and it's otherwise too close to tell if one is within that margin. Signs are counted likewise. A percentage is null where the mean size is within the margin. Agreement between methods doesn't show that they're right.", "quantities": [{"quantity": "the electron barrier at the top electrode, with the polarisation pointing towards it, with HSE06's band edges, in eV", "methods_and_checks": ["Each is a shorted, periodic stack at 0 K, relaxed in r²SCAN+rVV10 in VASP from one domain, with interfaces that the learned potential PET-MAD proposed. The other methods are single points on that structure. The electrodes are strained onto the film, by amounts and in cells that can differ between members. An alloy is one ordered arrangement. A stack with an electrode of pure Fe, Co or Ni has collinear spin, and any other has no spin, even if it's magnetic. A barrier is the distance from the Fermi level to the film's band edge, extrapolated to its outermost cations along the straight line of the electrostatic potential at its middle's atoms, whose slope is the field. In a polar (001) fluorite that line is fitted with a tail from each face, which falls to 31% a plane, so its field is the one that the middle would have without the faces' distortions. The values with HSE06's edges are r²SCAN+rVV10's, moved by HSE06's shift of the edge in the film's bulk, so for one bulk their changes are r²SCAN+rVV10's own. These ideal interfaces miss our marks against measured ones, which are rough, oxidised and full of defects. Our 52 barriers with HSE06's edges are a mean of 0.6 eV (28%) off, counting three that we couldn't calculate as wholly wrong, and their changes between electrodes 0.47 eV (94%), with 71% of signs right. In GaN the Fermi level always came out too near the valence band, by up to 1.2 eV. In our own tests, HSE06 in the whole stack differed from its edges alone by a mean of 0.15 eV, and by up to 0.7 (25%). An electrode twice as thick moved two stacks' barriers by up to 0.07 eV (3%), and Quantum ESPRESSO matched VASP's PBEsol barriers to a mean of 0.01 eV (under 1%). Faces of nearly the same energy can have very different barriers, and the search can miss a lower one. Between HfO₂, Hf₀.₅Zr₀.₅O₂ and ZrO₂ on one electrode, beyond the usual shift between those films, 30% of the barriers differed by over 0.25 eV (14% of their mean), and the worst by 2.5 eV, which can reverse the change on switching. So such a difference may come from the face that was found, and not from the film or electrode."], "members": [{"member": "1/3 N removed for each outermost cation", "note": "The film is reconstructed at the face that the polarisation points towards, which can move a barrier by several tenths of an eV. It has doubts on the k-mesh and a band edge that may pin a lower method.", "HSE06's edges on r²SCAN+rVV10's line-up": 0.54}, {"member": "no change", "note": "It has doubts on the k-mesh.", "HSE06's edges on r²SCAN+rVV10's line-up": 3.28}, {"member": "1/3 N added for each outermost cation", "note": "It has doubts on the k-mesh.", "HSE06's edges on r²SCAN+rVV10's line-up": 3.07}, {"member": "2/3 N added for each outermost cation", "note": "It has doubts on the k-mesh.", "HSE06's edges on r²SCAN+rVV10's line-up": 3.1}, {"member": "1 N added for each outermost cation", "note": "It has doubts on the k-mesh.", "HSE06's edges on r²SCAN+rVV10's line-up": 3.31}]}, {"quantity": "the electron barrier at the top electrode, with the polarisation pointing towards it, in eV", "methods_and_checks": ["Each is a shorted, periodic stack at 0 K, relaxed in r²SCAN+rVV10 in VASP from one domain, with interfaces that the learned potential PET-MAD proposed. The other methods are single points on that structure. The electrodes are strained onto the film, by amounts and in cells that can differ between members. An alloy is one ordered arrangement. A stack with an electrode of pure Fe, Co or Ni has collinear spin, and any other has no spin, even if it's magnetic. A barrier is the distance from the Fermi level to the film's band edge, extrapolated to its outermost cations along the straight line of the electrostatic potential at its middle's atoms, whose slope is the field. In a polar (001) fluorite that line is fitted with a tail from each face, which falls to 31% a plane, so its field is the one that the middle would have without the faces' distortions. These ideal interfaces miss our marks against measured ones, which are rough, oxidised and full of defects. Our 52 barriers with HSE06's edges are a mean of 0.6 eV (28%) off, counting three that we couldn't calculate as wholly wrong, and their changes between electrodes 0.47 eV (94%), with 71% of signs right. In GaN the Fermi level always came out too near the valence band, by up to 1.2 eV. In our own tests, HSE06 in the whole stack differed from its edges alone by a mean of 0.15 eV, and by up to 0.7 (25%). An electrode twice as thick moved two stacks' barriers by up to 0.07 eV (3%), and Quantum ESPRESSO matched VASP's PBEsol barriers to a mean of 0.01 eV (under 1%). Faces of nearly the same energy can have very different barriers, and the search can miss a lower one. Between HfO₂, Hf₀.₅Zr₀.₅O₂ and ZrO₂ on one electrode, beyond the usual shift between those films, 30% of the barriers differed by over 0.25 eV (14% of their mean), and the worst by 2.5 eV, which can reverse the change on switching. So such a difference may come from the face that was found, and not from the film or electrode."], "members": [{"member": "1/3 N removed for each outermost cation", "note": "The film is reconstructed at the face that the polarisation points towards, which can move a barrier by several tenths of an eV. It has doubts on the k-mesh and a band edge that may pin a lower method.", "r²SCAN+rVV10": 0.44, "PBEsol": 0.18, "LDA": 0.23, "RPBE": 0.18, "TASK": 1.01}, {"member": "no change", "note": "It has doubts on the k-mesh.", "r²SCAN+rVV10": 3.19, "PBEsol": 2.7, "LDA": 2.79, "RPBE": 2.79, "TASK": 4.01}, {"member": "1/3 N added for each outermost cation", "note": "It has doubts on the k-mesh.", "r²SCAN+rVV10": 2.97, "PBEsol": 2.51, "LDA": 2.6, "RPBE": 2.59, "TASK": 3.77}, {"member": "2/3 N added for each outermost cation", "note": "It has doubts on the k-mesh.", "r²SCAN+rVV10": 3.01, "PBEsol": 2.54, "LDA": 2.63, "RPBE": 2.61, "TASK": 3.84}, {"member": "1 N added for each outermost cation", "note": "It has doubts on the k-mesh.", "r²SCAN+rVV10": 3.22, "PBEsol": 2.71, "LDA": 2.82, "RPBE": 2.79, "TASK": 4.13}], "agreement": {"margin": 0.05, "all methods": {"on_each_member's_sign": {"agree": 5, "disagree": 0}, "on_each_pair's_order": {"agree": 8, "disagree": 0, "too_close_to_tell": 2}}, "PBEsol against r²SCAN+rVV10": {"on_each_member's_sign": {"agree": 5, "disagree": 0}, "on_each_pair's_order": {"agree": 8, "disagree": 0, "too_close_to_tell": 2}, "mean_difference": -0.438, "mean_absolute_difference_as_percent_of_the_mean_size": 17.1, "mean_absolute_difference_in_changes_between_members_as_percent_of_their_mean_size": 9.2}, "LDA against r²SCAN+rVV10": {"on_each_member's_sign": {"agree": 5, "disagree": 0}, "on_each_pair's_order": {"agree": 8, "disagree": 0, "too_close_to_tell": 2}, "mean_difference": -0.352, "mean_absolute_difference_as_percent_of_the_mean_size": 13.7, "mean_absolute_difference_in_changes_between_members_as_percent_of_their_mean_size": 7.1}, "RPBE against r²SCAN+rVV10": {"on_each_member's_sign": {"agree": 5, "disagree": 0}, "on_each_pair's_order": {"agree": 8, "disagree": 0, "too_close_to_tell": 2}, "mean_difference": -0.374, "mean_absolute_difference_as_percent_of_the_mean_size": 14.6, "mean_absolute_difference_in_changes_between_members_as_percent_of_their_mean_size": 6.2}, "TASK against r²SCAN+rVV10": {"on_each_member's_sign": {"agree": 5, "disagree": 0}, "on_each_pair's_order": {"agree": 8, "disagree": 0, "too_close_to_tell": 2}, "mean_difference": 0.786, "mean_absolute_difference_as_percent_of_the_mean_size": 30.6, "mean_absolute_difference_in_changes_between_members_as_percent_of_their_mean_size": 12.3}}}, {"quantity": "the electron barrier at the top electrode, with the polarisation pointing away from it, with HSE06's band edges, in eV", "methods_and_checks": ["Each is a shorted, periodic stack at 0 K, relaxed in r²SCAN+rVV10 in VASP from one domain, with interfaces that the learned potential PET-MAD proposed. The other methods are single points on that structure. The electrodes are strained onto the film, by amounts and in cells that can differ between members. An alloy is one ordered arrangement. A stack with an electrode of pure Fe, Co or Ni has collinear spin, and any other has no spin, even if it's magnetic. A barrier is the distance from the Fermi level to the film's band edge, extrapolated to its outermost cations along the straight line of the electrostatic potential at its middle's atoms, whose slope is the field. In a polar (001) fluorite that line is fitted with a tail from each face, which falls to 31% a plane, so its field is the one that the middle would have without the faces' distortions. The values with HSE06's edges are r²SCAN+rVV10's, moved by HSE06's shift of the edge in the film's bulk, so for one bulk their changes are r²SCAN+rVV10's own. These ideal interfaces miss our marks against measured ones, which are rough, oxidised and full of defects. Our 52 barriers with HSE06's edges are a mean of 0.6 eV (28%) off, counting three that we couldn't calculate as wholly wrong, and their changes between electrodes 0.47 eV (94%), with 71% of signs right. In GaN the Fermi level always came out too near the valence band, by up to 1.2 eV. In our own tests, HSE06 in the whole stack differed from its edges alone by a mean of 0.15 eV, and by up to 0.7 (25%). An electrode twice as thick moved two stacks' barriers by up to 0.07 eV (3%), and Quantum ESPRESSO matched VASP's PBEsol barriers to a mean of 0.01 eV (under 1%). Faces of nearly the same energy can have very different barriers, and the search can miss a lower one. Between HfO₂, Hf₀.₅Zr₀.₅O₂ and ZrO₂ on one electrode, beyond the usual shift between those films, 30% of the barriers differed by over 0.25 eV (14% of their mean), and the worst by 2.5 eV, which can reverse the change on switching. So such a difference may come from the face that was found, and not from the film or electrode."], "members": [{"member": "1/3 N removed for each outermost cation", "note": "The film is reconstructed at the face that the polarisation points towards, which can move a barrier by several tenths of an eV. It has doubts on the k-mesh and a band edge that may pin a lower method.", "HSE06's edges on r²SCAN+rVV10's line-up": 2.48}, {"member": "no change", "note": "It has doubts on the k-mesh.", "HSE06's edges on r²SCAN+rVV10's line-up": 3.13}, {"member": "1/3 N added for each outermost cation", "note": "It has doubts on the k-mesh.", "HSE06's edges on r²SCAN+rVV10's line-up": 2.6}, {"member": "2/3 N added for each outermost cation", "note": "It has doubts on the k-mesh.", "HSE06's edges on r²SCAN+rVV10's line-up": 1.92}, {"member": "1 N added for each outermost cation", "note": "It has doubts on the k-mesh.", "HSE06's edges on r²SCAN+rVV10's line-up": 3.42}]}, {"quantity": "the electron barrier at the top electrode, with the polarisation pointing away from it, in eV", "methods_and_checks": ["Each is a shorted, periodic stack at 0 K, relaxed in r²SCAN+rVV10 in VASP from one domain, with interfaces that the learned potential PET-MAD proposed. The other methods are single points on that structure. The electrodes are strained onto the film, by amounts and in cells that can differ between members. An alloy is one ordered arrangement. A stack with an electrode of pure Fe, Co or Ni has collinear spin, and any other has no spin, even if it's magnetic. A barrier is the distance from the Fermi level to the film's band edge, extrapolated to its outermost cations along the straight line of the electrostatic potential at its middle's atoms, whose slope is the field. In a polar (001) fluorite that line is fitted with a tail from each face, which falls to 31% a plane, so its field is the one that the middle would have without the faces' distortions. These ideal interfaces miss our marks against measured ones, which are rough, oxidised and full of defects. Our 52 barriers with HSE06's edges are a mean of 0.6 eV (28%) off, counting three that we couldn't calculate as wholly wrong, and their changes between electrodes 0.47 eV (94%), with 71% of signs right. In GaN the Fermi level always came out too near the valence band, by up to 1.2 eV. In our own tests, HSE06 in the whole stack differed from its edges alone by a mean of 0.15 eV, and by up to 0.7 (25%). An electrode twice as thick moved two stacks' barriers by up to 0.07 eV (3%), and Quantum ESPRESSO matched VASP's PBEsol barriers to a mean of 0.01 eV (under 1%). Faces of nearly the same energy can have very different barriers, and the search can miss a lower one. Between HfO₂, Hf₀.₅Zr₀.₅O₂ and ZrO₂ on one electrode, beyond the usual shift between those films, 30% of the barriers differed by over 0.25 eV (14% of their mean), and the worst by 2.5 eV, which can reverse the change on switching. So such a difference may come from the face that was found, and not from the film or electrode."], "members": [{"member": "1/3 N removed for each outermost cation", "note": "The film is reconstructed at the face that the polarisation points towards, which can move a barrier by several tenths of an eV. It has doubts on the k-mesh and a band edge that may pin a lower method.", "r²SCAN+rVV10": 2.39, "PBEsol": 1.91, "LDA": 2.01, "RPBE": 2.01, "TASK": 3.15}, {"member": "no change", "note": "It has doubts on the k-mesh.", "r²SCAN+rVV10": 3.04, "PBEsol": 2.52, "LDA": 2.62, "RPBE": 2.61, "TASK": 3.88}, {"member": "1/3 N added for each outermost cation", "note": "It has doubts on the k-mesh.", "r²SCAN+rVV10": 2.5, "PBEsol": 2.04, "LDA": 2.14, "RPBE": 2.12, "TASK": 3.3}, {"member": "2/3 N added for each outermost cation", "note": "It has doubts on the k-mesh.", "r²SCAN+rVV10": 1.83, "PBEsol": 1.38, "LDA": 1.49, "RPBE": 1.46, "TASK": 2.57}, {"member": "1 N added for each outermost cation", "note": "It has doubts on the k-mesh.", "r²SCAN+rVV10": 3.32, "PBEsol": 2.76, "LDA": 2.87, "RPBE": 2.85, "TASK": 4.21}], "agreement": {"margin": 0.05, "all methods": {"on_each_member's_sign": {"agree": 5, "disagree": 0}, "on_each_pair's_order": {"agree": 10, "disagree": 0}}, "PBEsol against r²SCAN+rVV10": {"on_each_member's_sign": {"agree": 5, "disagree": 0}, "on_each_pair's_order": {"agree": 10, "disagree": 0}, "mean_difference": -0.494, "mean_absolute_difference_as_percent_of_the_mean_size": 18.9, "mean_absolute_difference_in_changes_between_members_as_percent_of_their_mean_size": 7.7}, "LDA against r²SCAN+rVV10": {"on_each_member's_sign": {"agree": 5, "disagree": 0}, "on_each_pair's_order": {"agree": 10, "disagree": 0}, "mean_difference": -0.39, "mean_absolute_difference_as_percent_of_the_mean_size": 14.9, "mean_absolute_difference_in_changes_between_members_as_percent_of_their_mean_size": 7.7}, "RPBE against r²SCAN+rVV10": {"on_each_member's_sign": {"agree": 5, "disagree": 0}, "on_each_pair's_order": {"agree": 10, "disagree": 0}, "mean_difference": -0.406, "mean_absolute_difference_as_percent_of_the_mean_size": 15.5, "mean_absolute_difference_in_changes_between_members_as_percent_of_their_mean_size": 6.9}, "TASK against r²SCAN+rVV10": {"on_each_member's_sign": {"agree": 5, "disagree": 0}, "on_each_pair's_order": {"agree": 10, "disagree": 0}, "mean_difference": 0.806, "mean_absolute_difference_as_percent_of_the_mean_size": 30.8, "mean_absolute_difference_in_changes_between_members_as_percent_of_their_mean_size": 10.5}}}, {"quantity": "the upward polarisation in the film's middle, as a share of the bulk's at the same strain, after relaxing from the upward state", "methods_and_checks": ["Each is a shorted, periodic stack at 0 K, relaxed in r²SCAN+rVV10 in VASP from one domain, with interfaces that the learned potential PET-MAD proposed. The other methods are single points on that structure. The electrodes are strained onto the film, by amounts and in cells that can differ between members. An alloy is one ordered arrangement. A stack with an electrode of pure Fe, Co or Ni has collinear spin, and any other has no spin, even if it's magnetic. The barriers' changes on switching also miss our mark. Eight are a mean of 0.7 eV (130%) from measured ones, which is worse than guessing no change. SrRuO₃'s screening length on BaTiO₃ is 2.1 and 3.4 times two measured ones. An electrode twice as thick moved two stacks' changes by 0.05 eV (14 and 10%). Faces of nearly the same energy can have very different barriers, and the search can miss a lower one. Between HfO₂, Hf₀.₅Zr₀.₅O₂ and ZrO₂ on one electrode, beyond the usual shift between those films, 30% of the barriers differed by over 0.25 eV (14% of their mean), and the worst by 2.5 eV, which can reverse the change on switching. So such a difference may come from the face that was found, and not from the film or electrode."], "members": [{"member": "1/3 N removed for each outermost cation", "note": "The film is reconstructed at the face that the polarisation points towards, which can move a barrier by several tenths of an eV. It has doubts on the k-mesh and a band edge that may pin a lower method.", "r²SCAN+rVV10": 0.94}, {"member": "no change", "note": "It has doubts on the k-mesh.", "r²SCAN+rVV10": 1.0}, {"member": "1/3 N added for each outermost cation", "note": "It has doubts on the k-mesh.", "r²SCAN+rVV10": 1.0}, {"member": "2/3 N added for each outermost cation", "note": "It has doubts on the k-mesh.", "r²SCAN+rVV10": 1.0}, {"member": "1 N added for each outermost cation", "note": "It has doubts on the k-mesh.", "r²SCAN+rVV10": 1.0}]}, {"quantity": "the downward polarisation in the film's middle, as a share of the bulk's at the same strain, after relaxing from the downward state", "methods_and_checks": ["Each is a shorted, periodic stack at 0 K, relaxed in r²SCAN+rVV10 in VASP from one domain, with interfaces that the learned potential PET-MAD proposed. The other methods are single points on that structure. The electrodes are strained onto the film, by amounts and in cells that can differ between members. An alloy is one ordered arrangement. A stack with an electrode of pure Fe, Co or Ni has collinear spin, and any other has no spin, even if it's magnetic. The barriers' changes on switching also miss our mark. Eight are a mean of 0.7 eV (130%) from measured ones, which is worse than guessing no change. SrRuO₃'s screening length on BaTiO₃ is 2.1 and 3.4 times two measured ones. An electrode twice as thick moved two stacks' changes by 0.05 eV (14 and 10%). Faces of nearly the same energy can have very different barriers, and the search can miss a lower one. Between HfO₂, Hf₀.₅Zr₀.₅O₂ and ZrO₂ on one electrode, beyond the usual shift between those films, 30% of the barriers differed by over 0.25 eV (14% of their mean), and the worst by 2.5 eV, which can reverse the change on switching. So such a difference may come from the face that was found, and not from the film or electrode."], "members": [{"member": "1/3 N removed for each outermost cation", "note": "The film is reconstructed at the face that the polarisation points towards, which can move a barrier by several tenths of an eV. It has doubts on the k-mesh and a band edge that may pin a lower method.", "r²SCAN+rVV10": 1.02}, {"member": "1/3 N added for each outermost cation", "note": "It has doubts on the k-mesh.", "r²SCAN+rVV10": 1.01}, {"member": "2/3 N added for each outermost cation", "note": "It has doubts on the k-mesh.", "r²SCAN+rVV10": 1.03}, {"member": "1 N added for each outermost cation", "note": "It has doubts on the k-mesh.", "r²SCAN+rVV10": 1.0}]}, {"quantity": "the top electrode's electron barrier with the polarisation pointing away from it, less that with it pointing towards it, in eV", "methods_and_checks": ["Each is a shorted, periodic stack at 0 K, relaxed in r²SCAN+rVV10 in VASP from one domain, with interfaces that the learned potential PET-MAD proposed. The other methods are single points on that structure. The electrodes are strained onto the film, by amounts and in cells that can differ between members. An alloy is one ordered arrangement. A stack with an electrode of pure Fe, Co or Ni has collinear spin, and any other has no spin, even if it's magnetic. A barrier is the distance from the Fermi level to the film's band edge, extrapolated to its outermost cations along the straight line of the electrostatic potential at its middle's atoms, whose slope is the field. In a polar (001) fluorite that line is fitted with a tail from each face, which falls to 31% a plane, so its field is the one that the middle would have without the faces' distortions. A cubic electrode on a perovskite starts from one registry in both polarities, and otherwise each polarity has its own lowest interfaces. A change in their bonding can outweigh the imperfect screening, and reverse the sign. The barriers' changes on switching also miss our mark. Eight are a mean of 0.7 eV (130%) from measured ones, which is worse than guessing no change. SrRuO₃'s screening length on BaTiO₃ is 2.1 and 3.4 times two measured ones. An electrode twice as thick moved two stacks' changes by 0.05 eV (14 and 10%). Faces of nearly the same energy can have very different barriers, and the search can miss a lower one. Between HfO₂, Hf₀.₅Zr₀.₅O₂ and ZrO₂ on one electrode, beyond the usual shift between those films, 30% of the barriers differed by over 0.25 eV (14% of their mean), and the worst by 2.5 eV, which can reverse the change on switching. So such a difference may come from the face that was found, and not from the film or electrode."], "members": [{"member": "1/3 N removed for each outermost cation", "note": "The film is reconstructed at the face that the polarisation points towards, which can move a barrier by several tenths of an eV. It has doubts on the k-mesh and a band edge that may pin a lower method.", "r²SCAN+rVV10": 1.95, "PBEsol": 1.74, "LDA": 1.78, "RPBE": 1.82, "TASK": 2.14}, {"member": "no change", "note": "It has doubts on the k-mesh.", "r²SCAN+rVV10": -0.15, "PBEsol": -0.18, "LDA": -0.17, "RPBE": -0.18, "TASK": -0.13}, {"member": "1/3 N added for each outermost cation", "note": "It has doubts on the k-mesh.", "r²SCAN+rVV10": -0.47, "PBEsol": -0.48, "LDA": -0.45, "RPBE": -0.47, "TASK": -0.48}, {"member": "2/3 N added for each outermost cation", "note": "It has doubts on the k-mesh.", "r²SCAN+rVV10": -1.18, "PBEsol": -1.16, "LDA": -1.15, "RPBE": -1.15, "TASK": -1.27}, {"member": "1 N added for each outermost cation", "note": "It has doubts on the k-mesh.", "r²SCAN+rVV10": 0.1, "PBEsol": 0.05, "LDA": 0.05, "RPBE": 0.06, "TASK": 0.08}], "agreement": {"margin": 0.05, "all methods": {"on_each_member's_sign": {"agree": 4, "disagree": 0, "too_close_to_tell": 1}, "on_each_pair's_order": {"agree": 10, "disagree": 0}}, "PBEsol against r²SCAN+rVV10": {"on_each_member's_sign": {"agree": 4, "disagree": 0, "too_close_to_tell": 1}, "on_each_pair's_order": {"agree": 10, "disagree": 0}, "mean_difference": -0.056, "mean_absolute_difference_as_percent_of_the_mean_size": 8.3, "mean_absolute_difference_in_changes_between_members_as_percent_of_their_mean_size": 7.3}, "LDA against r²SCAN+rVV10": {"on_each_member's_sign": {"agree": 4, "disagree": 0, "too_close_to_tell": 1}, "on_each_pair's_order": {"agree": 10, "disagree": 0}, "mean_difference": -0.038, "mean_absolute_difference_as_percent_of_the_mean_size": 7.5, "mean_absolute_difference_in_changes_between_members_as_percent_of_their_mean_size": 6.9}, "RPBE against r²SCAN+rVV10": {"on_each_member's_sign": {"agree": 5, "disagree": 0}, "on_each_pair's_order": {"agree": 10, "disagree": 0}, "mean_difference": -0.034, "mean_absolute_difference_as_percent_of_the_mean_size": 6.0, "mean_absolute_difference_in_changes_between_members_as_percent_of_their_mean_size": 5.3}, "TASK against r²SCAN+rVV10": {"on_each_member's_sign": {"agree": 5, "disagree": 0}, "on_each_pair's_order": {"agree": 10, "disagree": 0}, "mean_difference": 0.018, "mean_absolute_difference_as_percent_of_the_mean_size": 8.6, "mean_absolute_difference_in_changes_between_members_as_percent_of_their_mean_size": 8.8}}}, {"quantity": "the top electrode's effective screening length, in Å", "methods_and_checks": ["Each is a shorted, periodic stack at 0 K, relaxed in r²SCAN+rVV10 in VASP from one domain, with interfaces that the learned potential PET-MAD proposed. The other methods are single points on that structure. The electrodes are strained onto the film, by amounts and in cells that can differ between members. An alloy is one ordered arrangement. A stack with an electrode of pure Fe, Co or Ni has collinear spin, and any other has no spin, even if it's magnetic. A barrier is the distance from the Fermi level to the film's band edge, extrapolated to its outermost cations along the straight line of the electrostatic potential at its middle's atoms, whose slope is the field. In a polar (001) fluorite that line is fitted with a tail from each face, which falls to 31% a plane, so its field is the one that the middle would have without the faces' distortions. The effective screening length is ε₀ times the barrier's change on switching, over the displacement field's. A cubic electrode on a perovskite starts from one registry in both polarities, and otherwise each polarity has its own lowest interfaces. A change in their bonding can outweigh the imperfect screening, and reverse the sign. The barriers' changes on switching also miss our mark. Eight are a mean of 0.7 eV (130%) from measured ones, which is worse than guessing no change. SrRuO₃'s screening length on BaTiO₃ is 2.1 and 3.4 times two measured ones. An electrode twice as thick moved two stacks' changes by 0.05 eV (14 and 10%). Faces of nearly the same energy can have very different barriers, and the search can miss a lower one. Between HfO₂, Hf₀.₅Zr₀.₅O₂ and ZrO₂ on one electrode, beyond the usual shift between those films, 30% of the barriers differed by over 0.25 eV (14% of their mean), and the worst by 2.5 eV, which can reverse the change on switching. So such a difference may come from the face that was found, and not from the film or electrode."], "members": [{"member": "1/3 N removed for each outermost cation", "note": "The film is reconstructed at the face that the polarisation points towards, which can move a barrier by several tenths of an eV. It has doubts on the k-mesh and a band edge that may pin a lower method.", "r²SCAN+rVV10": 0.066}, {"member": "no change", "note": "It has doubts on the k-mesh.", "r²SCAN+rVV10": -0.005}, {"member": "1/3 N added for each outermost cation", "note": "It has doubts on the k-mesh.", "r²SCAN+rVV10": -0.015}, {"member": "2/3 N added for each outermost cation", "note": "It has doubts on the k-mesh.", "r²SCAN+rVV10": -0.038}, {"member": "1 N added for each outermost cation", "note": "It has doubts on the k-mesh.", "r²SCAN+rVV10": 0.003}]}, {"quantity": "the built-in voltage, as the top's electron barrier less the bottom's at no displacement field, in V", "methods_and_checks": ["Each is a shorted, periodic stack at 0 K, relaxed in r²SCAN+rVV10 in VASP from one domain, with interfaces that the learned potential PET-MAD proposed. The other methods are single points on that structure. The electrodes are strained onto the film, by amounts and in cells that can differ between members. An alloy is one ordered arrangement. A stack with an electrode of pure Fe, Co or Ni has collinear spin, and any other has no spin, even if it's magnetic. A barrier is the distance from the Fermi level to the film's band edge, extrapolated to its outermost cations along the straight line of the electrostatic potential at its middle's atoms, whose slope is the field. In a polar (001) fluorite that line is fitted with a tail from each face, which falls to 31% a plane, so its field is the one that the middle would have without the faces' distortions. The four built-in voltages that we checked against measurements were a mean of 1.3 V (about 190%) off, and two had the wrong sign. Faces of nearly the same energy can have very different barriers, and the search can miss a lower one. Between HfO₂, Hf₀.₅Zr₀.₅O₂ and ZrO₂ on one electrode, beyond the usual shift between those films, 30% of the barriers differed by over 0.25 eV (14% of their mean), and the worst by 2.5 eV, which can reverse the change on switching. So such a difference may come from the face that was found, and not from the film or electrode."], "members": [{"member": "1/3 N removed for each outermost cation", "note": "The film is reconstructed at the face that the polarisation points towards, which can move a barrier by several tenths of an eV. It has doubts on the k-mesh and a band edge that may pin a lower method.", "r²SCAN+rVV10": -1.69, "PBEsol": -1.56, "LDA": -1.58, "RPBE": -1.59, "TASK": -1.86}, {"member": "1/3 N added for each outermost cation", "note": "It has doubts on the k-mesh.", "r²SCAN+rVV10": -0.41, "PBEsol": -0.37, "LDA": -0.36, "RPBE": -0.37, "TASK": -0.45}, {"member": "2/3 N added for each outermost cation", "note": "It has doubts on the k-mesh.", "r²SCAN+rVV10": -0.69, "PBEsol": -0.64, "LDA": -0.64, "RPBE": -0.65, "TASK": -0.73}, {"member": "1 N added for each outermost cation", "note": "It has doubts on the k-mesh.", "r²SCAN+rVV10": 0.1, "PBEsol": 0.08, "LDA": 0.09, "RPBE": 0.08, "TASK": 0.15}], "agreement": {"margin": 0.05, "all methods": {"on_each_member's_sign": {"agree": 4, "disagree": 0}, "on_each_pair's_order": {"agree": 6, "disagree": 0}}, "PBEsol against r²SCAN+rVV10": {"on_each_member's_sign": {"agree": 4, "disagree": 0}, "on_each_pair's_order": {"agree": 6, "disagree": 0}, "mean_difference": 0.05, "mean_absolute_difference_as_percent_of_the_mean_size": 8.3, "mean_absolute_difference_in_changes_between_members_as_percent_of_their_mean_size": 8.1}, "LDA against r²SCAN+rVV10": {"on_each_member's_sign": {"agree": 4, "disagree": 0}, "on_each_pair's_order": {"agree": 6, "disagree": 0}, "mean_difference": 0.05, "mean_absolute_difference_as_percent_of_the_mean_size": 7.6, "mean_absolute_difference_in_changes_between_members_as_percent_of_their_mean_size": 6.4}, "RPBE against r²SCAN+rVV10": {"on_each_member's_sign": {"agree": 4, "disagree": 0}, "on_each_pair's_order": {"agree": 6, "disagree": 0}, "mean_difference": 0.04, "mean_absolute_difference_as_percent_of_the_mean_size": 6.9, "mean_absolute_difference_in_changes_between_members_as_percent_of_their_mean_size": 6.4}, "TASK against r²SCAN+rVV10": {"on_each_member's_sign": {"agree": 4, "disagree": 0}, "on_each_pair's_order": {"agree": 6, "disagree": 0}, "mean_difference": -0.05, "mean_absolute_difference_as_percent_of_the_mean_size": 10.4, "mean_absolute_difference_in_changes_between_members_as_percent_of_their_mean_size": 11.7}}}, {"quantity": "the energy polarised upwards less downwards, in J/m²", "methods_and_checks": ["Each is a shorted, periodic stack at 0 K, relaxed in r²SCAN+rVV10 in VASP from one domain, with interfaces that the learned potential PET-MAD proposed. The other methods are single points on that structure. The electrodes are strained onto the film, by amounts and in cells that can differ between members. An alloy is one ordered arrangement. A stack with an electrode of pure Fe, Co or Ni has collinear spin, and any other has no spin, even if it's magnetic. These energies have no measured values to be checked against. Faces of nearly the same energy can have very different barriers, and the search can miss a lower one. Between HfO₂, Hf₀.₅Zr₀.₅O₂ and ZrO₂ on one electrode, beyond the usual shift between those films, 30% of the barriers differed by over 0.25 eV (14% of their mean), and the worst by 2.5 eV, which can reverse the change on switching. So such a difference may come from the face that was found, and not from the film or electrode."], "members": [{"member": "1/3 N removed for each outermost cation", "note": "The film is reconstructed at the face that the polarisation points towards, which can move a barrier by several tenths of an eV. It has doubts on the k-mesh and a band edge that may pin a lower method.", "r²SCAN+rVV10": 0.3, "PBEsol": 0.36, "LDA": 0.28, "RPBE": 0.42}, {"member": "1/3 N added for each outermost cation", "note": "It has doubts on the k-mesh.", "r²SCAN+rVV10": -1.17, "PBEsol": -1.01, "LDA": -1.06, "RPBE": -0.94}, {"member": "2/3 N added for each outermost cation", "note": "It has doubts on the k-mesh.", "r²SCAN+rVV10": -1.78, "PBEsol": -1.46, "LDA": -1.53, "RPBE": -1.36}, {"member": "1 N added for each outermost cation", "note": "It has doubts on the k-mesh.", "r²SCAN+rVV10": -3.39, "PBEsol": -2.98, "LDA": -3.03, "RPBE": -2.92}], "agreement": {"margin": 0.03, "all methods": {"on_each_member's_sign": {"agree": 4, "disagree": 0}, "on_each_pair's_order": {"agree": 6, "disagree": 0}}, "PBEsol against r²SCAN+rVV10": {"on_each_member's_sign": {"agree": 4, "disagree": 0}, "on_each_pair's_order": {"agree": 6, "disagree": 0}, "mean_difference": 0.238, "mean_absolute_difference_as_percent_of_the_mean_size": 14.3, "mean_absolute_difference_in_changes_between_members_as_percent_of_their_mean_size": 10.4}, "LDA against r²SCAN+rVV10": {"on_each_member's_sign": {"agree": 4, "disagree": 0}, "on_each_pair's_order": {"agree": 6, "disagree": 0}, "mean_difference": 0.175, "mean_absolute_difference_as_percent_of_the_mean_size": 11.1, "mean_absolute_difference_in_changes_between_members_as_percent_of_their_mean_size": 11.0}, "RPBE against r²SCAN+rVV10": {"on_each_member's_sign": {"agree": 4, "disagree": 0}, "on_each_pair's_order": {"agree": 6, "disagree": 0}, "mean_difference": 0.31, "mean_absolute_difference_as_percent_of_the_mean_size": 18.7, "mean_absolute_difference_in_changes_between_members_as_percent_of_their_mean_size": 10.6}}}, {"quantity": "the energy of the change, with the film polarised upwards, in eV for each atom or OH added, removed or replaced, against the gases' molecules", "methods_and_checks": ["Each is a shorted, periodic stack at 0 K, relaxed in r²SCAN+rVV10 in VASP from one domain, with interfaces that the learned potential PET-MAD proposed. The other methods are single points on that structure. The electrodes are strained onto the film, by amounts and in cells that can differ between members. An alloy is one ordered arrangement. A stack with an electrode of pure Fe, Co or Ni has collinear spin, and any other has no spin, even if it's magnetic. These energies have no measured values to be checked against. Faces of nearly the same energy can have very different barriers, and the search can miss a lower one. Between HfO₂, Hf₀.₅Zr₀.₅O₂ and ZrO₂ on one electrode, beyond the usual shift between those films, 30% of the barriers differed by over 0.25 eV (14% of their mean), and the worst by 2.5 eV, which can reverse the change on switching. So such a difference may come from the face that was found, and not from the film or electrode."], "members": [{"member": "1/3 N removed for each outermost cation", "note": "The film is reconstructed at the face that the polarisation points towards, which can move a barrier by several tenths of an eV. It has doubts on the k-mesh and a band edge that may pin a lower method.", "r²SCAN+rVV10": 3.45, "PBEsol": 3.11, "LDA": 3.42, "RPBE": 2.74}, {"member": "1/3 N added for each outermost cation", "note": "It has doubts on the k-mesh.", "r²SCAN+rVV10": -1.16, "PBEsol": -1.07, "LDA": -1.49, "RPBE": -0.37}, {"member": "2/3 N added for each outermost cation", "note": "It has doubts on the k-mesh.", "r²SCAN+rVV10": -0.96, "PBEsol": -0.91, "LDA": -1.31, "RPBE": -0.24}, {"member": "1 N added for each outermost cation", "note": "It has doubts on the k-mesh.", "r²SCAN+rVV10": -0.97, "PBEsol": -0.94, "LDA": -1.33, "RPBE": -0.24}], "agreement": {"margin": 0.05, "all methods": {"on_each_member's_sign": {"agree": 4, "disagree": 0}, "on_each_pair's_order": {"agree": 5, "disagree": 0, "too_close_to_tell": 1}}, "PBEsol against r²SCAN+rVV10": {"on_each_member's_sign": {"agree": 4, "disagree": 0}, "on_each_pair's_order": {"agree": 5, "disagree": 0, "too_close_to_tell": 1}, "mean_difference": -0.0425, "mean_absolute_difference_as_percent_of_the_mean_size": 7.8, "mean_absolute_difference_in_changes_between_members_as_percent_of_their_mean_size": 9.5}, "LDA against r²SCAN+rVV10": {"on_each_member's_sign": {"agree": 4, "disagree": 0}, "on_each_pair's_order": {"agree": 5, "disagree": 0, "too_close_to_tell": 1}, "mean_difference": -0.268, "mean_absolute_difference_as_percent_of_the_mean_size": 16.4, "mean_absolute_difference_in_changes_between_members_as_percent_of_their_mean_size": 7.3}, "RPBE against r²SCAN+rVV10": {"on_each_member's_sign": {"agree": 4, "disagree": 0}, "on_each_pair's_order": {"agree": 5, "disagree": 0, "too_close_to_tell": 1}, "mean_difference": 0.382, "mean_absolute_difference_as_percent_of_the_mean_size": 45.1, "mean_absolute_difference_in_changes_between_members_as_percent_of_their_mean_size": 32.6}}}, {"quantity": "the energy of the change, with the film polarised downwards, in eV for each atom or OH added, removed or replaced, against the gases' molecules", "methods_and_checks": ["Each is a shorted, periodic stack at 0 K, relaxed in r²SCAN+rVV10 in VASP from one domain, with interfaces that the learned potential PET-MAD proposed. The other methods are single points on that structure. The electrodes are strained onto the film, by amounts and in cells that can differ between members. An alloy is one ordered arrangement. A stack with an electrode of pure Fe, Co or Ni has collinear spin, and any other has no spin, even if it's magnetic. These energies have no measured values to be checked against. Faces of nearly the same energy can have very different barriers, and the search can miss a lower one. Between HfO₂, Hf₀.₅Zr₀.₅O₂ and ZrO₂ on one electrode, beyond the usual shift between those films, 30% of the barriers differed by over 0.25 eV (14% of their mean), and the worst by 2.5 eV, which can reverse the change on switching. So such a difference may come from the face that was found, and not from the film or electrode."], "members": [{"member": "1/3 N removed for each outermost cation", "note": "The film is reconstructed at the face that the polarisation points towards, which can move a barrier by several tenths of an eV. It has doubts on the k-mesh and a band edge that may pin a lower method.", "r²SCAN+rVV10": 2.99, "PBEsol": 2.55, "LDA": 2.98, "RPBE": 2.09}, {"member": "1/3 N added for each outermost cation", "note": "It has doubts on the k-mesh.", "r²SCAN+rVV10": 0.66, "PBEsol": 0.51, "LDA": 0.16, "RPBE": 1.1}, {"member": "2/3 N added for each outermost cation", "note": "It has doubts on the k-mesh.", "r²SCAN+rVV10": 0.42, "PBEsol": 0.23, "LDA": -0.12, "RPBE": 0.82}, {"member": "1 N added for each outermost cation", "note": "It has doubts on the k-mesh.", "r²SCAN+rVV10": 0.79, "PBEsol": 0.61, "LDA": 0.25, "RPBE": 1.28}], "agreement": {"margin": 0.05, "all methods": {"on_each_member's_sign": {"agree": 3, "disagree": 1}, "on_each_pair's_order": {"agree": 6, "disagree": 0}}, "PBEsol against r²SCAN+rVV10": {"on_each_member's_sign": {"agree": 4, "disagree": 0}, "on_each_pair's_order": {"agree": 6, "disagree": 0}, "mean_difference": -0.24, "mean_absolute_difference_as_percent_of_the_mean_size": 19.8, "mean_absolute_difference_in_changes_between_members_as_percent_of_their_mean_size": 11.2}, "LDA against r²SCAN+rVV10": {"on_each_member's_sign": {"agree": 3, "disagree": 1}, "on_each_pair's_order": {"agree": 6, "disagree": 0}, "mean_difference": -0.398, "mean_absolute_difference_as_percent_of_the_mean_size": 32.7, "mean_absolute_difference_in_changes_between_members_as_percent_of_their_mean_size": 20.8}, "RPBE against r²SCAN+rVV10": {"on_each_member's_sign": {"agree": 4, "disagree": 0}, "on_each_pair's_order": {"agree": 6, "disagree": 0}, "mean_difference": 0.107, "mean_absolute_difference_as_percent_of_the_mean_size": 45.9, "mean_absolute_difference_in_changes_between_members_as_percent_of_their_mean_size": 53.7}}}]}